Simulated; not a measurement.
{"formula": "Cs2PaAt6", "space_group": "Fm-3m", "property": "band gap", "method": {"name": "HSE06, without phonons or spin–orbit coupling", "program": "dft", "known_error": "We have no test on such magnets, and in our tests on four magnetic dioxides of actinides HSE06 missed the measured gap by 0.3 eV on average."}, "notes": ["Whether the gap is direct is judged in the zone of the magnetic cell, which is twice as large as the crystal's primitive cell and folds its bands.", "Spin–orbit coupling, which is left out, splits a partly filled f shell, and may change this gap markedly.", "The remaining notes are on the crystal's structure and ground state.", "Nearly all the compounds of At from which the hull is built are copies of like elements' compounds, so a missing competing phase is likelier than usual.", "Few compounds of Pa have been made, so a missing competing phase is likelier than usual.", "Spin–orbit coupling, left out unless a result names it, is strong in At. In our r²SCAN tests it raised four astatides' formation energies by 0.2 eV per At atom, lowered KAtF₄'s by as much, and narrowed the astatides' gaps by up to 0.9 eV.", "A partly filled 5f shell has several states in r²SCAN, and a calculation can end in one that is up to 0.1 eV per atom above the lowest, with another gap and another ranking of the magnetic orders.", "r²SCAN+rVV10 can choose the wrong magnetic order, or give one to a crystal that really has none."], "caution": "The crystal's structure or ground state is in some doubt; see the notes after the results.", "structure": {"cell": {"a": 12.153}, "sites": [["Cs", "8c", 0.25, 0.25, 0.25], ["Pa", "4a", 0, 0, 0], ["At", "24e", 0.2563, 0, 0]], "relaxed_in": "r²SCAN+rVV10", "starting_structure": "a guess, made by putting other elements into another crystal's structure, with its cell estimated from like compounds, by learned potentials and a fit to DFT's volumes"}, "values": {"band_gap_eV": 3.15, "gap_type": "indirect, but nearly direct", "least_direct_gap_eV": 3.18, "band_gap_with_spin_orbit_eV": null}, "ground_state": {"method": "r²SCAN+rVV10", "program": "dft", "energy_above_hull_meV_per_atom": 0, "band_gap_eV": 1.11, "band_gap_with_spin_orbit_eV": 0.92, "magnetic_order": "antiferromagnetic"}, "notes_on_the_results": {"notes": ["HSE06 with spin–orbit coupling isn't set up here for magnets. The change that the coupling makes in r²SCAN+rVV10 would leave a gap of 2.96 eV, but what it does to this partly filled shell there needn't hold in HSE06.", "The remaining notes are on the crystal's structure and ground state.", "The ground state's moments on protactinium are the spins alone, without the orbital moments that spin–orbit coupling brings. The real moments on protactinium, and their order, may be quite different, or they may vanish.", "The spins lie 8.6 Å or more apart and hardly couple, so they would be paramagnetic at all but the lowest temperatures.", "The ground state's band edges weren't searched for again with spin–orbit coupling, so its gap with that may be too wide."]}, "run_times": {"this_property": ["HSE06 single point with band energies, 2 runs (18 atoms, 8 k-points, bands at 3 k-points, spin-polarised): 8.7 to 9.0 min each on 32 vCPUs (Intel Xeon).", "PBEsol+U single point, 2 runs (18 atoms, 4 k-points, spin-polarised): 31 to 33 s each on 4 vCPUs (Intel Xeon).", "PBEsol+U search for the lowest filling of the orbitals (18 atoms, 4 k-points, spin-polarised, light settings): 9.3 min on 4 vCPUs (Intel Xeon).", "Together these used 10 vCPU-hours."]}}